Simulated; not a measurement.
{"reaction": "Mo(OiPr)5 → Mo(OH)(OiPr)4 + propene", "what": "Loss of an alkene from OiPr in pentaisopropoxomolybdenum, in the gas", "ligands": {"OiPr": "isopropoxo", "OH": "hydroxo"}, "about": "Each species is calculated as one uncharged molecule in vacuum, in its lowest form found, whatever its form in a real solid, liquid or vapour. Molecules are chosen to fill series, and some have never been made.", "series": ["Loss of an alkene from OiPr in M(OiPr)5, in the gas", "Loss of an alkene from X in MoX5, in the gas"], "method": {"program": "The DFT code, in Gaussian basis sets, with all electrons and scalar relativity (X2C).", "structures": "Shapes, conformers and spins were searched with the learned potential OrbMol-v2. The lowest few of each spin were then relaxed in PBE0-D3(BJ), which also gave the harmonic vibrations. That used x2c-TZVPPall on C and H, and the energies' basis on other atoms.", "energies": "Single points on those structures, each with a search for lower electronic states, in x2c-TZVPPall (quadruple zeta from K on) with added diffuse functions, and with no counterpoise correction. Open shells are unrestricted, and so is a singlet where that lowers it. Each species has the spin that is lowest in ωB97M-V, which is the main method. ωB97M(2) is a double hybrid. Its second-order term can fail badly for a partly filled d shell, above all in the first row.", "thermal_terms": "An ideal gas at 1 bar, of rigid rotors with PBE0-D3(BJ)'s unscaled harmonic vibrations. The entropy of modes under about 100 cm⁻¹ is damped by Grimme's formula. Only one conformer counts, so entropies and free energies of floppy molecules are rough. All the methods share these terms, and the spin–orbit shift.", "charges_and_bond_orders": "Intrinsic charges and spin populations come from the DFT code's own form of intrinsic atomic orbitals, and bond orders are Wiberg–Mayer indices in similar orbitals.", "spin_orbit_coupling": "Its shift is that of self-consistent two-component PBE0, in a triple-zeta basis with spin–orbit core potentials on heavy atoms. A light degenerate radical has its first-order lowering instead, and a free F, Cl or Br atom has its hydride's shift plus that lowering (an atom's from the DFT code's built-in PBE atom)."}, "check_against_measurements": "This kind of step is unchecked, as the check had no such case. On 16 measured enthalpies of reductive elimination (of H2, CH4, SiH4 or a halogen, mostly from groups 13 and 14), ωB97M-V is off by a mean of 11 kJ/mol (3.7%), and passes the marks that were set beforehand.", "check_of_the_search": "Of 139 random reactions that were searched again, with 2.5 times the effort and other random starts, 0 of 263 species and 2 of 32 saddles came out over 4 kJ/mol lower. The largest fall in a barrier was 41 kJ/mol (13%). The reaction enthalpies moved by a mean of 0.1 kJ/mol (0.04%). That leaves out 1 whose repeat hadn't ended.", "products_less_reactants": {"enthalpy_at_298_K_kJ_per_mol": {"ωB97M-V": 67.6, "PBE0-D3(BJ)": 76.1, "r²SCAN-D4": 72.0, "ωB97M(2)": 73.1}, "agreement": "The 4 values agree on its sign. They span 9 kJ/mol, or 13% of ωB97M-V's.", "its_parts_kJ_per_mol": {"ωB97M-V electronic energy": 77.1, "spin–orbit shift": 0.0, "PBE0-D3(BJ) zero-point energy": -10.9, "heating to 298 K": 1.4}, "PBE0-D3(BJ)_entropy_at_298_K_J_per_mol_K": 185, "ωB97M-V_Gibbs_energy_at_1_bar_kJ_per_mol": {"298 K": 12, "500 K": -27, "700 K": -67}, "D3(BJ)_dispersion's_part_of_PBE0's_value_kJ_per_mol": 18.9}, "barrier": {"path": "One step, in the reactant's spin, in which a hydrogen moves from the alkyl group's second carbon to the ligand's donor atom, whose bond to that group breaks. No other mechanism was searched, and one may be faster.", "no_result": "The learned potential OrbMol-v2 found a saddle point, but neither PBE0-D3(BJ) nor ωB97M-V gave one from it that joins these reactants and products. That doesn't show that there is none."}, "species": [{"species": "Mo(OiPr)5", "name": "pentaisopropoxomolybdenum", "formula": "C15H35MoO5", "spin": "doublet", "⟨S²⟩_in_ωB97M-V": 0.754, "starts_relaxed": {"by the learned potential": 56, "by DFT, until clearly higher": 2}, "in_PBE0-D3(BJ)": {"bonds_to_the_centre": [{"ligand": "OiPr", "count": 1, "distances_Å": {"Mo–O": 1.842}, "bond_order": 0.96, "relaxed_force_constant_N_per_m": 387, "ligand's_intrinsic_charge_e": -0.29}, {"ligand": "OiPr", "count": 1, "distances_Å": {"Mo–O": 1.915}, "bond_order": 0.82, "relaxed_force_constant_N_per_m": 320, "ligand's_intrinsic_charge_e": -0.38}, {"ligand": "OiPr", "count": 2, "distances_Å": {"Mo–O": 1.88}, "bond_order": 0.9, "relaxed_force_constant_N_per_m": 355, "ligand's_intrinsic_charge_e": -0.34}, {"ligand": "OiPr", "count": 1, "distances_Å": {"Mo–O": 1.928}, "bond_order": 0.79, "relaxed_force_constant_N_per_m": 299, "ligand's_intrinsic_charge_e": -0.4}], "angles_degrees": {"O–Mo–O": [86, 87, 88, 94, 97, 119, 120, 122, 169]}, "centre's_charge_e": {"intrinsic": 1.74, "Bader": 2.59}, "centre's_intrinsic_spin_population": 0.9, "dipole_moment_D": 1.25, "highest_filled_level_eV": -5.41, "orbital_gap_eV": 3.48, "zero_point_energy_kJ_per_mol": 1290.1, "entropy_at_298_K_J_per_mol_K": 793, "strongest_harmonic_infrared_bands_[cm⁻¹,km/mol]": [[632, 267], [652, 274], [999, 726], [1136, 303], [3130, 324]], "atoms_Å": "Mo 0.000 0.000 0.000; C -2.497 -2.010 -1.918; C -1.162 -2.410 -1.326; C -1.118 -3.857 -0.890; O -0.897 -1.598 -0.187; H -2.711 -2.605 -2.808; H -3.298 -2.168 -1.194; H -2.490 -0.956 -2.204; H -0.368 -2.215 -2.055; H -1.887 -4.052 -0.140; H -1.292 -4.514 -1.745; H -0.145 -4.098 -0.462; C -3.327 0.425 1.678; C -2.129 1.357 1.673; C -2.050 2.194 2.934; O -0.949 0.602 1.551; H -3.267 -0.265 2.523; H -3.360 -0.164 0.760; H -4.257 0.992 1.758; H -2.203 2.022 0.803; H -1.963 1.549 3.812; H -1.179 2.849 2.902; H -2.943 2.814 3.048; C 1.562 -0.975 3.190; C 1.772 0.300 2.400; C 3.167 0.865 2.564; O 1.581 0.033 1.017; H 1.720 -0.797 4.256; H 2.262 -1.745 2.860; H 0.544 -1.341 3.052; H 1.032 1.039 2.717; H 3.357 1.115 3.610; H 3.287 1.769 1.966; H 3.914 0.136 2.242; C 0.874 3.102 -1.846; C -0.259 2.130 -2.097; C -1.483 2.801 -2.683; O -0.645 1.536 -0.865; H 1.732 2.581 -1.418; H 1.189 3.576 -2.777; H 0.558 3.881 -1.149; H 0.091 1.341 -2.769; H -2.285 2.075 -2.832; H -1.848 3.583 -2.014; H -1.245 3.253 -3.648; C 2.563 -2.229 -1.403; C 2.474 -0.729 -1.619; C 3.033 -0.311 -2.965; O 1.138 -0.294 -1.528; H 2.149 -2.498 -0.430; H 3.602 -2.562 -1.436; H 2.009 -2.762 -2.180; H 3.042 -0.237 -0.819; H 2.955 0.769 -3.092; H 4.084 -0.595 -3.055; H 2.475 -0.792 -3.773"}}, {"species": "Mo(OH)(OiPr)4", "name": "hydroxotetraisopropoxomolybdenum", "formula": "C12H29MoO5", "spin": "doublet", "⟨S²⟩_in_ωB97M-V": 0.754, "starts_relaxed": {"by the learned potential": 56, "by DFT, until clearly higher": 2}, "in_PBE0-D3(BJ)": {"bonds_to_the_centre": [{"ligand": "OH", "count": 1, "distances_Å": {"Mo–O": 1.898}, "bond_order": 0.89, "relaxed_force_constant_N_per_m": 353, "ligand's_intrinsic_charge_e": -0.38}, {"ligand": "OiPr", "count": 2, "distances_Å": {"Mo–O": 1.918}, "bond_order": 0.81, "relaxed_force_constant_N_per_m": 311, "ligand's_intrinsic_charge_e": -0.39}, {"ligand": "OiPr", "count": 1, "distances_Å": {"Mo–O": 1.835}, "bond_order": 0.97, "relaxed_force_constant_N_per_m": 400, "ligand's_intrinsic_charge_e": -0.28}, {"ligand": "OiPr", "count": 1, "distances_Å": {"Mo–O": 1.877}, "bond_order": 0.9, "relaxed_force_constant_N_per_m": 349, "ligand's_intrinsic_charge_e": -0.34}], "angles_degrees": {"O–Mo–O": [84, 86, 87, 88, 97, 99, 117, 118, 125, 164]}, "centre's_charge_e": {"intrinsic": 1.76, "Bader": 2.59}, "centre's_intrinsic_spin_population": 0.92, "dipole_moment_D": 2.17, "highest_filled_level_eV": -5.64, "orbital_gap_eV": 3.66, "zero_point_energy_kJ_per_mol": 1069.9, "entropy_at_298_K_J_per_mol_K": 714, "strongest_harmonic_infrared_bands_[cm⁻¹,km/mol]": [[629, 249], [1002, 771], [1145, 267], [1192, 177], [3130, 256]], "atoms_Å": "Mo 0.000 0.000 0.000; O -0.605 1.796 0.111; H 0.164 2.377 0.160; C 3.832 1.391 1.107; C 2.952 0.253 0.633; C 3.621 -0.582 -0.444; O 1.744 0.786 0.139; H 3.320 1.975 1.873; H 4.076 2.054 0.274; H 4.765 1.011 1.530; H 2.711 -0.398 1.483; H 4.557 -1.006 -0.076; H 2.971 -1.401 -0.755; H 3.838 0.034 -1.320; C -0.709 -1.585 -3.728; C -0.508 -1.874 -2.258; C 0.330 -3.108 -2.002; O 0.137 -0.744 -1.672; H 0.254 -1.443 -4.222; H -1.306 -0.683 -3.863; H -1.226 -2.418 -4.207; H -1.480 -1.982 -1.764; H -0.158 -3.989 -2.422; H 1.314 -3.002 -2.463; H 0.464 -3.268 -0.931; C -4.083 -0.456 1.057; C -3.026 0.232 0.217; C -3.439 0.353 -1.239; O -1.822 -0.497 0.321; H -3.756 -0.534 2.095; H -5.021 0.101 1.033; H -4.270 -1.465 0.681; H -2.846 1.240 0.608; H -4.358 0.935 -1.331; H -3.617 -0.637 -1.668; H -2.660 0.853 -1.815; C -0.739 -1.038 3.532; C -0.333 -1.867 2.332; C 0.480 -3.086 2.714; O 0.468 -1.073 1.467; H -1.314 -0.167 3.214; H 0.145 -0.693 4.071; H -1.355 -1.626 4.215; H -1.232 -2.175 1.791; H 1.387 -2.789 3.244; H 0.770 -3.650 1.826; H -0.102 -3.743 3.363"}}, {"species": "propene", "name": "propene", "formula": "C3H6", "smiles": "C=CC", "spin": "singlet"}], "run_times": ["search over shapes, conformers and spins, with the learned potential OrbMol-v2, 3 runs (9 to 56 atoms): 18 to 1,345 s each on 4 vCPUs (AMD EPYC).", "PBE0-D3(BJ) relaxations and vibrations, in the DFT code, 2 runs (47 to 56 atoms): 2,475 to 2,552 s each on 32 vCPUs (AMD EPYC).", "single points in four functionals, with PBE0's charges and bond orders, in the DFT code, 2 runs (47 to 56 atoms): 439 to 634 s each on 32 vCPUs (AMD EPYC).", "PBE0-D3(BJ) relaxations and vibrations, in the DFT code (9 atoms): 12 s on 4 vCPUs (AMD EPYC).", "single points in four functionals, with PBE0's charges and bond orders, in the DFT code (9 atoms): 27 s on 4 vCPUs (AMD EPYC).", "PBE0 single points without and with spin–orbit coupling, in the DFT code, 2 runs (47 to 56 atoms): 546 to 566 s each on 16 vCPUs (AMD EPYC).", "PBE0 single points without and with spin–orbit coupling, in the DFT code (9 atoms): 4 s on 4 vCPUs (AMD EPYC).", "search for the saddle point, with the learned potential OrbMol-v2 (56 atoms): 2,474 s on 4 vCPUs (AMD EPYC).", "PBE0-D3(BJ) saddle search and vibrations, in the DFT code (56 atoms): 5,102 s on 32 vCPUs (AMD EPYC).", "ωB97M-V saddle search, relaxations and vibrations, in the DFT code (56 atoms): 611 s on one H100."]}